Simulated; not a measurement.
{"guest": "W", "face": "NbSi₂(10-12)", "about": "W in place of Nb, from the face inwards. That bears on whether it gathers at the face of a growing film of NbSi2, or is buried in it. The face was cut from the crystal with a = 4.81, c = 6.61 Å, with Si outermost.", "method": "Plane-wave PAW DFT in VASP 6.6.1, with its usual datasets at 450 eV. rev-vdW-DF2 made the structures, from the proposals of the learned potential PET-MAD. RPBE, BEEF-vdW and r²SCAN+rVV10 are single points on those, with all lengths scaled to each one's own lattice. The face is an ideal one, in a small cell with no other defect, and energies are electronic unless they say otherwise. The slab is Nb24Si52, 10.2 Å thick with its lowest 24 atoms held, in a cell of 1.02 nm² by 23.9 Å. Its k-mesh is 2×2 shifted for structures and 4×3 shifted for energies, which are extrapolated from a Gaussian smearing of 0.2 eV, and have a dipole correction. The slab's runs have no spin, and each state was tested for a magnet from one start in rev-vdW-DF2. As the clean slab relaxed, an atom moved by 0.39 Å from the ideal cut. Against rev-vdW-DF2's, lengths are +0.5% in RPBE, +0.0% in BEEF-vdW, -0.4% in r²SCAN+rVV10. The guest is counted from solid W, and the atom that it replaces from solid Nb, which needn't be in equilibrium with this compound.", "search": "One Nb atom was replaced in each of 4 of its planes. At each site, PET-MAD relaxed 32 starts up to 1.5 Å off the site, and DFT the lowest one or two that stayed within 2.4 Å of it and left the other atoms on theirs. Any structure in which whole planes of the film had slid was set aside, even if lower, since these values are for the unfaulted film. The guest may be lower between the atoms, on top of the face, or where a neighbour has filled the site, none of which is sought here, and nor is any barrier.", "known_errors": ["Our check against measurements, mostly quoted ones, had only lone atoms in pure metals, with no halogen and only two on a lattice site. It added the interstitials' zero-point energies. For the deepest H's energy against the enthalpy of solution in the bulk, in 14 cases (H), rev-vdW-DF2 was off by a mean 0.11 eV (24% of their mean size), and by 21% in the changes between them, which met our mark. The first figure is 42% in RPBE, 52% in BEEF-vdW and 23% in r²SCAN+rVV10. For the face's state against the deepest, beside the enthalpy of segregation, in 15 cases (C, S, Si and H), rev-vdW-DF2 was off by a mean 0.29 eV (23% of their mean size), and by 56% in the changes between them, which missed our mark. The first figure is 25% in RPBE, 25% in BEEF-vdW and 30% in r²SCAN+rVV10. Those on a lattice site were off by 0.70 eV (50%) and 0.75 eV (79%), against measurements that we had marked beforehand as weak.", "In random samples, the differences between a case's states and tops moved by a mean 0.01 eV (1% of their mean size) and at most 0.10 eV, in 174 cases, with two more k-points each way in rev-vdW-DF2. Lone atoms' formation energies then moved by a mean 0.01 eV (1% of their mean size) and at most 0.14 eV, in 171 cases. The Bader charges' grid wasn't tested.", "Our DFT code, a second code with its own datasets, differed on the energies between states and tops by a mean 0.02 eV (1% of their mean size) and at most 0.14 eV, in 122 cases, and in r²SCAN+rVV10 by a mean 0.02 eV (1% of their mean size) and at most 0.15 eV, in 122 cases. It didn't repeat the formation energies.", "On lattice sites, a larger slab moved those differences in rev-vdW-DF2 by a mean 0.11 eV (13% of their mean size) and at most 0.53 eV, in 18 cases, and the formation energies by a mean 0.09 eV (5% of their mean size) and at most 0.59 eV, in 20 cases.", "Between the atoms, a larger slab moved those differences in rev-vdW-DF2 by a mean 0.08 eV (4% of their mean size) and at most 0.37 eV, in 9 cases, and the formation energies by a mean 0.05 eV (4% of their mean size) and at most 0.20 eV, in 9 cases.", "With three times the starts, on the same potential, 1 of 119 states and 1 of 15 tops were new or over 0.05 eV lower."], "sites": [{"site_under_the_outermost_atoms_Å": 0.7, "the_guest_lies": "in the site", "formation_energy_eV": {"rev-vdW-DF2": 0.6, "RPBE": 0.59, "BEEF-vdW": 0.58, "r²SCAN+rVV10": 0.65, "range": "0.07 eV, 12% of their mean size", "signs": "agree"}, "energy_over_that_at_4.1_Å_eV": {"rev-vdW-DF2": -0.15, "RPBE": -0.13, "BEEF-vdW": -0.13, "r²SCAN+rVV10": -0.14, "range": "0.02 eV, 15% of their mean size", "signs": "agree"}, "in_rev-vdW-DF2": {"move_off_the_site_Å": 0.13, "height_over_the_clean_face's_outermost_atoms_Å": -0.88, "nearest_neighbours_Å": {"Si": [2.5, 2.5, 2.52, 2.62, 2.66, 2.66, 2.7, 2.74], "Nb": [3.12, 3.21]}, "bader_charge_e": 0.12, "largest_move_of_a_film_atom_Å": 0.1, "it_and_its_neighbours_Å": "W 0.00 0.00 -0.88; Si -1.23 -0.75 -2.93; Si 0.32 2.35 -0.07; Si 1.18 -1.99 -1.90; Si 2.31 -0.88 -0.02; Si -2.36 -0.86 -0.02; Si -0.09 2.14 -2.46; Si 2.38 1.16 -1.42; Si -2.42 1.17 -1.42; Nb 1.20 0.29 -3.74; Nb -1.20 -2.96 -1.18"}}, {"site_under_the_outermost_atoms_Å": 1.2, "the_guest_lies": "in the site", "formation_energy_eV": {"rev-vdW-DF2": 0.74, "RPBE": 0.73, "BEEF-vdW": 0.72, "r²SCAN+rVV10": 0.82, "range": "0.10 eV, 13% of their mean size", "signs": "agree"}, "energy_over_that_at_4.1_Å_eV": {"rev-vdW-DF2": 0.0, "RPBE": 0.0, "BEEF-vdW": 0.01, "r²SCAN+rVV10": 0.02, "range": "0.02 eV, of values near zero", "signs": "too near zero to tell"}, "in_rev-vdW-DF2": {"move_off_the_site_Å": 0.13, "height_over_the_clean_face's_outermost_atoms_Å": -1.31, "nearest_neighbours_Å": {"Si": [2.52, 2.53, 2.61, 2.64, 2.67, 2.67, 2.7, 2.72], "Nb": [3.08, 3.23]}, "bader_charge_e": 0.14, "largest_move_of_a_film_atom_Å": 0.13, "it_and_its_neighbours_Å": "W 0.00 0.00 -1.31; Si 1.31 -0.90 -3.26; Si -1.20 -1.97 -2.36; Si -1.17 1.97 -0.04; Si -2.26 -1.00 -0.39; Si -2.40 0.98 -1.94; Si 2.41 0.99 -1.92; Si 0.01 2.18 -2.90; Si 2.37 -0.97 -0.39; Nb -1.18 0.22 -4.15; Nb 1.23 2.94 -0.75"}}, {"site_under_the_outermost_atoms_Å": 3.3, "the_guest_lies": "in the site", "formation_energy_eV": {"rev-vdW-DF2": 0.73, "RPBE": 0.7, "BEEF-vdW": 0.69, "r²SCAN+rVV10": 0.78, "range": "0.09 eV, 12% of their mean size", "signs": "agree"}, "energy_over_that_at_4.1_Å_eV": {"rev-vdW-DF2": -0.02, "RPBE": -0.02, "BEEF-vdW": -0.02, "r²SCAN+rVV10": -0.02, "range": "0.00 eV, of values near zero", "signs": "too near zero to tell"}, "in_rev-vdW-DF2": {"move_off_the_site_Å": 0.04, "height_over_the_clean_face's_outermost_atoms_Å": -3.32, "nearest_neighbours_Å": {"Si": [2.57, 2.59, 2.6, 2.62, 2.7, 2.7, 2.73, 2.82, 2.83, 2.84], "Nb": [3.22, 3.22, 3.26]}, "bader_charge_e": 0.16, "largest_move_of_a_film_atom_Å": 0.08, "it_and_its_neighbours_Å": "W 0.00 0.00 -3.32; Si -1.18 -0.76 -5.47; Si 1.20 -1.95 -4.53; Si 0.01 2.42 -2.37; Si 0.03 0.37 -0.73; Si -0.03 2.14 -4.97; Si -2.32 1.11 -4.13; Si 2.34 -1.10 -2.43; Si -2.43 -1.11 -2.43; Si 2.47 1.11 -4.13; Si 0.01 -2.09 -1.40; Nb 1.22 0.25 -6.29; Nb -1.17 -2.97 -3.72; Nb -2.39 1.34 -1.56"}}, {"site_under_the_outermost_atoms_Å": 4.1, "the_guest_lies": "in the site", "formation_energy_eV": {"rev-vdW-DF2": 0.75, "RPBE": 0.72, "BEEF-vdW": 0.71, "r²SCAN+rVV10": 0.79, "range": "0.08 eV, 11% of their mean size", "signs": "agree"}, "in_rev-vdW-DF2": {"move_off_the_site_Å": 0.02, "height_over_the_clean_face's_outermost_atoms_Å": -4.15, "nearest_neighbours_Å": {"Si": [2.6, 2.6, 2.62, 2.63, 2.73, 2.73, 2.73, 2.8, 2.83, 2.84], "Nb": [3.2, 3.26]}, "bader_charge_e": 0.16, "largest_move_of_a_film_atom_Å": 0.04, "it_and_its_neighbours_Å": "W 0.00 0.00 -4.15; Si 1.18 1.96 -2.92; Si -0.07 -2.47 -4.96; Si 0.06 -0.28 -6.76; Si -1.20 0.74 -1.94; Si 2.35 1.09 -5.00; Si 0.04 2.12 -5.86; Si -2.33 -1.11 -3.27; Si -2.43 1.09 -4.99; Si -0.02 -2.19 -2.36; Si 2.46 -1.11 -3.27; Nb 1.20 -0.25 -1.20; Nb 2.40 -1.38 -5.86"}}], "run_times": ["rev-vdW-DF2 single points on a crystal at several volumes in VASP, 3 runs (1 to 9 atoms): 382 to 774 s each on 16 vCPUs (AMD EPYC).", "RPBE single points on a crystal at several volumes in VASP, 3 runs (1 to 9 atoms): 21 to 153 s each on 16 vCPUs (AMD EPYC, Intel Xeon).", "BEEF-vdW single points on a crystal at several volumes in VASP, 3 runs (1 to 9 atoms): 228 to 795 s each on 16 vCPUs (AMD EPYC, Intel Xeon).", "r²SCAN+rVV10 single points on a crystal at several volumes in VASP, 3 runs (1 to 9 atoms): 94 to 637 s each on 16 vCPUs (AMD EPYC).", "a search with the learned potential PET-MAD, 5 runs (76 atoms): 41 to 66 s each on 16 vCPUs (AMD EPYC, Intel Xeon).", "rev-vdW-DF2 relaxation of a slab in VASP, with the learned potential PET-MAD choosing the steps, 7 runs (76 atoms): 504 to 1,012 s each on 16 vCPUs (AMD EPYC).", "rev-vdW-DF2 single point on a slab in VASP, with Bader's charges by critic2, 5 runs (76 atoms): 507 to 913 s each on 16 vCPUs (AMD EPYC, Intel Xeon).", "RPBE, BEEF-vdW and r²SCAN+rVV10 single points on a slab in VASP, 5 runs (76 atoms): 3,821 to 6,037 s each on 16 vCPUs (AMD EPYC, Intel Xeon).", "rev-vdW-DF2 test for spin in VASP, 5 runs (76 atoms): 858 to 1,058 s each on 16 vCPUs (AMD EPYC)."]}